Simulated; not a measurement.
{"formula": "ScVO2Cl2", "space_group": "Pmm2", "property": "Bader charges", "method": {"name": "r²SCAN+U+rVV10 (U = 1 eV on V), with Bader's analysis of the density", "program": "our DFT code", "known_error": "In our tests on over 100 crystals, our DFT code's and VASP's mean charges of an element differed by 0.01 e in the median, and by about 0.3 e at most, in perchlorates, where our DFT code's match a calculation with all the electrons."}, "notes": ["Sites are numbered by element in the order of the structure's list, and are given only where an element's atoms differ by 0.05 e or more.", "A Bader charge is not an oxidation state: in a salt it's usually smaller, and in an alloy it also counts how the atoms share the space.", "Our own script averages the atoms' charges, and gives any maximum of the density on a bond between two like atoms of a non-metal or metalloid to those atoms.", "The remaining notes are on the crystal's structure and ground state.", "In our tests on oxides, the gap in r²SCAN with a U missed measured ones by 0.5 eV on average, and was about as often too wide as too narrow.", "r²SCAN+U+rVV10 can choose the wrong magnetic order, or give one to a crystal that really has none."], "structure": {"cell": {"a": 3.403, "b": 3.846, "c": 7.982}, "sites": [["Sc", "1a", 0, 0, 0], ["V", "1d", 0.5, 0.5, 0.2327], ["O", "1b", 0, 0.5, 0.0791], ["O", "1c", 0.5, 0, 0.162], ["Cl", "1b", 0, 0.5, 0.4426], ["Cl", "1c", 0.5, 0, 0.7718]], "relaxed_in": "r²SCAN+U+rVV10 (U = 1 eV on V)", "starting_structure": "a calculated one from the Open Quantum Materials Database"}, "values": {"mean_charges_e": {"Sc": 2.07, "V": 1.9, "O": -1.32, "Cl": -0.66}, "charges_of_unlike_sites_e": {"Cl1": -0.62, "Cl2": -0.7}, "mean_basin_volumes_Å3": {"Sc": 8.8, "V": 8.8, "O": 13.1, "Cl": 30.3}}, "ground_state": {"method": "r²SCAN+U+rVV10", "program": "our DFT code", "energy_above_hull_meV_per_atom": 28, "magnetic_order": "antiferromagnetic"}, "run_times": {"this_property": ["Our DFT code, r²SCAN+U+rVV10 single point with Bader charges (12 atoms, 240 k-points, spin-polarised): 26 s on 16 vCPUs (Intel Xeon)."]}}